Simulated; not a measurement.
{"material": "amorphous As₅Se₆₈Te₂₇", "nominal_atomic_percent": {"As": 5.0, "Se": 68.0, "Te": 27.0}, "how_its_cells_were_made": "A learned potential (a NEP) cooled 6 melts of about 100 atoms (starting temperature 1200 K) at 0.7 K/ps, under 0.3 GPa, and another, PET-MAD, annealed them. VASP, in r²SCAN+rVV10 without spin, then relaxed each glass's atoms and volume at 0 K. The melts were cooled under a load, which was chosen to bring six trial glasses near their measured densities. So fast a quench leaves more disorder than a real glass has, and the composition may really crystallise or unmix.", "cell": "Number 1 of 6. One cell's values scatter about the glass's.", "atoms_in_the_cell": {"As": 4, "Se": 67, "Te": 27}, "structure": {"method": "A learned potential's quench, last relaxed in r²SCAN+rVV10 by our DFT code.", "cubic_cell_side_angstrom": 14.593, "positions_angstrom": {"As": [[7.49, 11.0, 10.76], [8.44, 4.71, 10.96], [0.93, 8.84, 12.07], [9.69, 8.29, 11.98]], "Se": [[6.81, 1.4, 7.74], [4.7, 13.92, 10.51], [4.29, 10.08, 9.92], [7.92, 12.13, 13.85], [7.61, 10.72, 8.36], [6.26, 13.35, 2.69], [12.07, 11.39, 3.13], [13.25, 7.87, 5.17], [7.35, 8.71, 11.65], [8.76, 3.06, 12.74], [9.23, 6.07, 12.8], [9.85, 11.33, 11.17], [3.34, 4.67, 6.63], [13.29, 9.38, 12.75], [8.93, 10.64, 2.37], [12.27, 2.11, 6.12], [9.79, 3.16, 6.67], [2.72, 6.45, 9.87], [5.85, 7.59, 8.28], [13.38, 6.12, 10.99], [12.75, 1.66, 12.46], [9.75, 4.71, 3.53], [11.33, 14.46, 11.95], [12.04, 12.9, 8.09], [4.85, 5.69, 9.26], [3.69, 10.52, 2.32], [7.4, 9.71, 3.88], [8.28, 6.74, 6.49], [1.53, 3.21, 13.06], [2.18, 13.77, 2.6], [4.37, 2.99, 10.73], [10.68, 14.35, 1.68], [2.0, 8.95, 14.28], [13.01, 9.88, 6.39], [9.85, 6.77, 4.8], [13.23, 12.84, 13.99], [8.25, 9.98, 0.21], [0.85, 2.81, 4.06], [10.64, 4.16, 10.09], [13.81, 12.39, 4.32], [5.22, 3.77, 4.0], [7.23, 1.44, 1.74], [0.54, 6.52, 12.56], [10.2, 7.76, 9.69], [9.91, 1.83, 0.91], [9.3, 5.56, 1.36], [12.55, 4.67, 14.12], [10.04, 14.03, 7.45], [9.9, 0.78, 10.31], [1.25, 3.22, 0.83], [0.36, 10.0, 7.72], [2.92, 8.03, 5.03], [13.45, 0.03, 8.87], [13.08, 9.76, 1.7], [11.3, 0.75, 3.96], [14.11, 7.55, 9.3], [0.41, 0.29, 7.13], [13.11, 11.58, 11.98], [1.34, 5.51, 1.26], [14.38, 4.17, 7.74], [14.52, 14.27, 3.1], [2.2, 12.82, 0.39], [4.69, 6.1, 13.14], [7.29, 3.62, 7.14], [5.27, 11.24, 8.21], [3.86, 0.64, 5.29], [10.64, 4.95, 7.91]], "Te": [[12.46, 2.26, 0.46], [5.48, 12.62, 14.36], [13.01, 3.63, 4.22], [11.06, 10.18, 9.23], [2.62, 1.8, 9.3], [3.84, 1.8, 3.05], [2.04, 5.11, 4.49], [4.01, 2.23, 13.13], [5.83, 7.43, 5.72], [9.77, 13.5, 4.99], [4.44, 8.58, 13.6], [7.01, 1.24, 13.0], [5.38, 11.43, 4.06], [0.18, 8.7, 3.32], [7.06, 6.75, 1.87], [13.39, 6.13, 1.42], [6.42, 0.01, 5.51], [0.65, 14.37, 13.66], [5.18, 5.03, 0.87], [0.38, 3.31, 10.01], [7.49, 2.48, 3.96], [7.57, 14.28, 10.7], [1.4, 6.22, 7.64], [3.91, 12.05, 11.85], [3.89, 8.03, 2.7], [2.3, 13.33, 7.98], [2.1, 11.2, 6.28]]}}, "density": {"method": "The volume that VASP's r²SCAN+rVV10 gave after the learned potential's quench.", "known_error": "It was about 4% under the measured density in 32 chalcogenide glasses and films.", "g_per_cm3": 4.83}, "thermal_conductivity": {"method": "Calculated by the harmonic theory of Allen and Feldman, in r²SCAN+rVV10 without spin, by our plane-wave PAW DFT code. That relaxed the cell's atoms again at its volume, to 0.003 eV/Å, and found its force constants by perturbation theory, at 300 eV and Γ. They were interpolated to 4×4×4 wavevectors. The long-ranged forces of the Born charges are left out in this cell, where the filled and empty levels at that k-point, which may be a defect's, lie within 0.5 eV, and the levels there are smeared by 0.05 eV. A mode's diffusivity sums its couplings to the others by the heat flux, and we gave that sum's delta function a Gaussian's standard deviation of 0.32 meV, which is four spacings of the lower half of the modes. The modes have Bose–Einstein statistics, and the structure is frozen at every temperature. Anharmonicity, the long free paths of sound waves, any electrons' heat and a film's interfaces are left out.", "known_error": "It usually reads low, and it failed its check on changes. For about 35 chalcogenide glasses and films at room temperature, it gave a median of about 0.75 of the measured value, and 0.6 to 1.15 for eight in ten. Most bulk selenides read about 0.7, as did Ge₂Sb₂Te₅, the best-measured film, while one laboratory's films and two Te-rich glasses mostly read high. It followed the changes among bulk Ge–Ga–Se glasses, but among like tellurides it did worse than assuming none. Other temperatures are unchecked, and many such glasses soften or crystallise below 600 K.", "at_300_k_w_per_m_k": 0.135, "along_x_y_and_z_at_300_k_w_per_m_k": [0.136, 0.137, 0.13], "by_temperature_w_per_m_k": {"100 K": 0.127, "150 K": 0.131, "200 K": 0.133, "250 K": 0.134, "300 K": 0.135, "400 K": 0.135, "500 K": 0.135, "600 K": 0.136}}, "run_times": ["r²SCAN+rVV10 relaxation, perturbation theory and Allen–Feldman sums in our DFT code (98 atoms): 1,418 s on 16 vCPUs (AMD EPYC)."]}